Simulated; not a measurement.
{"formula": "VO(SO4)·H2O", "space_group": "P2_12_12_1", "property": "magnetic ground state among collinear orders", "method": {"name": "r²SCAN+U (U = 1 eV on V)", "program": "dft", "known_error": "On oxides and halides with a U in our tests, it told rightly whether a magnet has a net moment or is an antiferromagnet in 158 of 184, missed measured ordered moments by 0.3 μB on average, and gave an order to 10 of 11 that really have none. Its competing phases and elements may have used any of our builds. Put on one zero, their energies agreed within 0.13 meV per atom in nine of ten, but about one magnetic run in fifty ended in another state."}, "notes": ["The moments are spins alone, and a site's is that within a sphere whose radius is about 0.4 of its atom's shortest bond.", "A label such as O1 counts that element's sites, in the structure's order.", "A U can give moments to a compound with one d electron that really has none, as it does the metal SrVO₃, and VO₂, whose ions really pair."], "caution": "Some of these results are doubtful; see the notes after them.", "values": {"magnetic_order": "ferromagnetic", "kind_of_order_is_decided_in_this_method": false, "net_moment_μB_per_formula_unit": 1.0, "magnetisation_T": 0.11, "site_moments_μB": {"V": 0.77, "O1": -0.15}, "list_of_orders": [{"order": "parallel spins", "energy_meV_per_magnetic_atom": 0}, {"order": "spins opposed in none of the V–V pairs at 3.58 Å, none at 5.02 Å and half at 5.48 Å", "energy_meV_per_magnetic_atom": 0.1}, {"order": "spins opposed in none of the V–V pairs at 3.58 Å, none at 5.02 Å and all at 5.48 Å", "energy_meV_per_magnetic_atom": 0.2}, {"order": "spins opposed in 1/4 of the V–V pairs at 3.58 Å, half at 5.02 Å and 1/4 at 5.48 Å", "energy_meV_per_magnetic_atom": 13.2}, {"order": "spins opposed in all of the V–V pairs at 3.58 Å, none at 5.02 Å and none at 5.48 Å", "energy_meV_per_magnetic_atom": 50}]}, "structure": {"cell": {"a": 5.022, "b": 8.566, "c": 9.787}, "sites": [["V", "4a", 0.2366, 0.2052, 0.3755], ["H", "4a", 0.0618, 0.0698, 0.9538], ["H", "4a", 0.1194, 0.9264, 0.4691], ["S", "4a", 0.2353, 0.5799, 0.3205], ["O", "4a", 0.0165, 0.7363, 0.0223], ["O", "4a", 0.0391, 0.1364, 0.2089], ["O", "4a", 0.0766, 0.3343, 0.7333], ["O", "4a", 0.2135, 0.395, 0.9656], ["O", "4a", 0.2295, 0.0262, 0.921], ["O", "4a", 0.2472, 0.588, 0.7834]], "relaxed_in": "r²SCAN+U (U = 1 eV on V)", "starting_structure": "a guess, made by putting other elements into another crystal's structure, and relaxing or resizing it with learned potentials"}, "ground_state": {"method": "r²SCAN+U", "program": "dft", "energy_above_hull_meV_per_atom": 0}, "notes_on_the_results": {"notes": ["By their coarse meshes of k-points, the list's energies can be several meV off.", "The magnetic order is undecided, since the lowest states are too close to rank with confidence. One of them has opposed spins and no net moment, and the values are for another. The pairs that O bridges at over 140° are V–O–V at 3.58 Å (168°).", "This is the lowest state found from 15 collinear starts. The list's distances and energies, per V, are from rougher runs with fewer k-points, on the structure relaxed from parallel spins. The gap depends on the order: in r²SCAN+U and on the same k-points, another state, with opposed spins and no net moment, has a gap that is 0.11 eV wider. The list leaves out further states, from +25 up.", "The electrons with a U may settle in several states, and this is the lowest that a search found in this cell."]}}